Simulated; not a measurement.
{"formula": "Mn3Rh2Se8", "space_group": "C2/m", "property": "magnetic ground state among collinear orders", "method": {"name": "r²SCAN", "program": "dft", "known_error": "On insulators without a U in our tests, it told rightly whether a magnet has a net moment or is an antiferromagnet in 124 of 135, missed measured ordered moments by 0.4 μB on average, and gave an order to 9 of 22 that really have none. Its competing phases and elements may have used one too. Put on one zero, their energies agreed within 0.13 meV per atom in nine of ten, but about one magnetic run in fifty ended in another state."}, "notes": ["The moments are spins alone, and a site's is that within a sphere whose radius is about 0.4 of its atom's shortest bond.", "A label such as Mn1 counts that element's sites, in the structure's order."], "caution": "Some of these results are doubtful; see the notes after them.", "structure": {"cell": {"a": 12.614, "b": 7.272, "c": 6.535, "beta": 109.35}, "sites": [["Mn", "2a", 0, 0, 0], ["Mn", "4h", 0, 0.2515, 0.5], ["Rh", "4i", 0.2512, 0, 0.5118], ["Se", "4i", 0.118, 0, 0.728], ["Se", "4i", 0.3775, 0, 0.2857], ["Se", "8j", 0.1284, 0.2403, 0.2819]], "relaxed_in": "r²SCAN", "starting_structure": "a calculated one from the Alexandria database"}, "values": {"magnetic_order": "antiferromagnetic", "kind_of_order_is_decided_in_this_method": true, "net_moment_μB_per_formula_unit": 0.0, "site_moments_μB": {"Mn1": [4.32, -4.32], "Mn2": [3.3, -3.3], "Se1": [0.1, -0.1], "Se2": [0.14, -0.14], "Se3": [0.08, -0.08]}, "list_of_orders": [{"order": "the ground state's order (spins opposed in none of the Mn2–Mn2 pairs at 3.62 Å, none at 3.66 Å, none of the Mn1–Mn2 pairs at 3.75 Å and all of the Mn2–Mn2 pairs at 6.31 Å)", "energy_meV_per_magnetic_atom": -23}, {"order": "spins opposed in none of the Mn2–Mn2 pairs at 3.62 Å, none at 3.66 Å, half of the Mn1–Mn2 pairs at 3.75 Å and all of the Mn2–Mn2 pairs at 6.31 Å", "energy_meV_per_magnetic_atom": -4.5}, {"order": "spins opposed in all of the Mn2–Mn2 pairs at 3.62 Å, none at 3.66 Å, none of the Mn1–Mn2 pairs at 3.75 Å and half of the Mn2–Mn2 pairs at 6.31 Å", "energy_meV_per_magnetic_atom": -4.2}, {"order": "parallel spins", "energy_meV_per_magnetic_atom": 0}]}, "ground_state": {"method": "r²SCAN", "program": "dft", "energy_above_hull_meV_per_atom": 73}, "notes_on_the_results": {"notes": ["By their coarse meshes of k-points, the list's energies can be several meV off.", "Spins are parallel out to 3.74 Å, and opposed in all of the Mn2–Mn2 pairs at 6.31 Å and in all of the Mn1–Mn2 pairs at 6.33 Å. The spins form alternating (100) layers, 6.0 Å apart.", "This is the lowest state found from 13 collinear starts. The list's distances and energies, per Mn, are from rougher runs with fewer k-points, on the structure relaxed from parallel spins. With the two compared states relaxed and with the full k-points, this state lies 24 meV per Mn below parallel spins. The list leaves out further states, from −2.4 up. In the list, the state at 0 is a metal.", "Without a U, the gap in r²SCAN of a compound with moments on an open d shell can be several times too narrow."]}}